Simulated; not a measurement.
{"step": "SiH3CH3* → SiH2CH3* + H*", "covered_by": "iPr-amd*, 2 in the cell, or 1.3 a nm²", "abbreviations": {"iPr-amd": "N,N'-diisopropylacetamidinate, C8H17N2"}, "face": "CoSi₂(111)", "about": "Part of a network of reactions for the thermal atomic layer deposition of CoSi2 on itself. The slab was cut from the crystal at rev-vdW-DF2's lattice (a = 5.349 Å), and is 10.7 Å thick, with its lowest 50% of atoms held and Si outermost. In rev-vdW-DF2 it had the lowest surface energy of 18 endings of 9 low-index faces that aren't polar, each in its smallest cell, at chemical potentials midway between those of the film's equilibria with its two neighbouring solids. In rev-vdW-DF2's tests of this slab with Cl, CO and an adatom, a finer k-mesh than the energies' moved an energy of adsorption by up to 0.02 eV (1.6%), a wider cell (where the site was the same) by 0.01 eV (1.2%), and more held layers by 0.09 eV (7.5%), where the percentages are of those energies' mean size.", "method": "Plane-wave PAW DFT in our DFT code. rev-vdW-DF2 made the structures and vibrations, from starts that learned potentials proposed, and r²SCAN+rVV10, optB88-vdW and RPBE are single points on those structures. optB88-vdW is close kin to rev-vdW-DF2, so their agreement shows little. RPBE has no dispersion, so it binds large fragments too weakly, to the slab and to each other. A star marks what is adsorbed. Energies are electronic, with no zero-point energy unless they say so. PET-MAD ran with D3 dispersion. The slab is Co48Si96, with its lowest 72 atoms held, in a cell of 1.49 nm² by 30 Å, with a dipole correction. Its k-mesh is 2×2 shifted for structures and 3×3 shifted for energies, which are extrapolated from a Gaussian smearing of 0.2 eV. Each energy had a search for lower electronic states. rev-vdW-DF2's also tested for a magnet, and the other methods have spin only where it found one. In a bond or a structure the slab's atoms are marked (s) and the layer's (l), and z is from the slab's highest atom under the layer alone. Atoms count as bonded within 1.22 times the sum of their covalent radii plus 0.1 Å, and hollows of different stacking aren't told apart. Wavenumbers are with the slab held still, so by the reduced mass the stretch of a bond to one of its atoms is too low, by up to about half where that atom is much the lighter. The layer is held still too, so the stretch of a heavy atom's bond to one of its light atoms can be several times too low. The layer's copies are spectators, and whatever the equation names is added to them. Every structure has that same count, which stay whole on the slab but are arranged anew, and its energy is taken against the layer alone, as its own search arranged it, which needn't be the lowest way. What is added can squeeze the spectators into the rest of a small cell, which can cost more than on a wide face at this coverage. Only a metal atom that is added, bare or in a complex, may bond to spectators, and not if one of its ligands is their like. Any other bond to one counts as another species, and so as another step. Whether such a layer would form, or last at a process's temperature, isn't tested here. Each reactant and product is at its lowest found, in a cell of its own with the whole layer. But SiH3CH3* was sought by landing the free molecule, so a lower form may lie behind a barrier. A path may pass through such a form, and the values still count from the given one.", "the_layer_alone_in_rev-vdW-DF2": {"copies_by_their_bonds": {"N to 1 Co; N to 1 Si": 2}}, "search": "The learned potential PET-MAD began 18 scans and 40 guesses with the bonds half made, tried tops in 160 further arrangements of the spectators, and refined the lowest. DFT tried 3 of its lowest paths, and a lower one may exist. Moves between sites, of the spectators too, are taken to be faster than the step.", "known_errors": ["Against 15 barriers of small molecules on Ru, Rh, Ir and NiAl, derived from measurements (three are those of functionals that match molecular beams, one of them RPBE), the mean absolute error was 0.41 eV (46% of the mean size) in rev-vdW-DF2, 0.50 (55%) in r²SCAN+rVV10, 0.35 (39%) in optB88-vdW and 0.16 (18%) in RPBE. On average rev-vdW-DF2 put the 7 from the gas 0.56 eV (77%) too low, the 5 splittings on the surface 0.29 eV (31%) too low and the 3 recombinations 0.28 eV (22%) too high. In rev-vdW-DF2, 29 differences between them of over 0.2 eV (0.87 on average) were 58% off, and 86% had the right sign. So rev-vdW-DF2 missed our pass mark (0.2 eV and 25%, with differences under 50% off and 85% right in sign). RPBE met it. Trends between faces are barely tested. No measured case had a halogen, a precursor or a large ligand, or was on Mo or a silicide.", "That check is of clean faces. Among spectators only two values were checked, water's binding among O on Ru and CO's barrier to burning among O on Rh (with 0.44 of a layer, against the measured 0.5), and the mean absolute error was 0.18 eV (20% of the mean size) in rev-vdW-DF2, 0.33 (37%) in r²SCAN+rVV10, 0.18 (21%) in optB88-vdW and 0.27 (30%) in RPBE. These are too few for a pass.", "A lower arrangement may exist. A fragment that is no step's reactant has seldom had such a start.", "Of 161 random states and tops on covered faces, a search twice as long from another seed found one lower by over 0.1 eV for 29 (18%), by 1.12 eV at most, and only a higher one for 25. It found one for 1 of the 2 that had none.", "In 14 random cases with no spin in the narrower cells, VASP's r²SCAN+rVV10 gave the saddles' heights over their two ends within 0.008 eV of this program's on average (1.0% of their mean size), and 0.04 eV at worst."], "outcome": "The top is a saddle that was converged on DFT's forces, with a negative curvature along its mode. DFT relaxations from its two sides gave the structures before and after it. Those could stop at 0.05 eV/Å, so either may be a shelf and no true minimum.", "top_above_the_reactants_eV": {"covered": {"rev-vdW-DF2": 0.71, "r²SCAN+rVV10": 0.48, "optB88-vdW": 0.84, "RPBE": 1.66, "range": "1.18 eV, 128% of their mean size (0.36 eV without RPBE)"}, "clean": {"r²SCAN+rVV10": 0.24, "optB88-vdW": 0.5, "RPBE": 0.54}}, "top_above_the_free_molecule_eV": {"covered": {"rev-vdW-DF2": 0.44, "r²SCAN+rVV10": 0.22, "optB88-vdW": 0.46, "RPBE": 1.83, "range": "1.61 eV, 218% of their mean size (0.24 eV without RPBE)", "signs": "agree"}, "clean": {"r²SCAN+rVV10": -0.04, "optB88-vdW": 0.16, "RPBE": 0.68}}, "top_above_the_products_eV": {"covered": {"rev-vdW-DF2": 1.44, "r²SCAN+rVV10": 1.64, "optB88-vdW": 1.35, "RPBE": 1.44, "range": "0.29 eV, 20% of their mean size (0.29 eV without RPBE)"}, "clean": {"r²SCAN+rVV10": 1.47, "optB88-vdW": 1.29, "RPBE": 1.26}}, "reaction_energy_eV": {"covered": {"rev-vdW-DF2": -0.74, "r²SCAN+rVV10": -1.16, "optB88-vdW": -0.51, "RPBE": 0.22, "range": "1.38 eV, 210% of their mean size (0.65 eV without RPBE)", "signs": "differ, but only by RPBE's"}, "clean": {"rev-vdW-DF2": -0.95, "r²SCAN+rVV10": -1.23, "optB88-vdW": -0.78, "RPBE": -0.72}}, "rise_of_the_top_from_the_clean_face_eV": {"r²SCAN+rVV10": 0.26, "optB88-vdW": 0.3, "RPBE": 1.15, "signs": "agree"}, "rates": {"about": "By transition-state theory, at kT/h over the highest in free energy of the top and the two sides, with no tunnelling, diffusion or count of equivalent paths. Where two fragments meet, a constant is per site, and is to be multiplied by both coverages. The adsorbate's atoms vibrate harmonically on a rigid slab, with imaginary modes and those under 50 cm⁻¹ raised to that, which understates the entropy of what is loosely bound. They leave out the layer's own vibrations and the entropy of its arrangements.", "°C": [200, 300, 400], "forward": {"rev-vdW-DF2_zero_point_change_to_the_top_eV": -0.04, "rev-vdW-DF2_prefactor_over_the_top_at_300_°C_per_s": "1.1e+11", "log10_rate_constant_per_s": {"rev-vdW-DF2": [4.0, 5.2, 6.1], "r²SCAN+rVV10": [6.4, 7.2, 7.8], "optB88-vdW": [2.6, 4.0, 5.1], "RPBE": [-6.2, -3.2, -1.1], "range": [12.6, 10.4, 8.9], "range_without_RPBE": [3.8, 3.2, 2.7]}}, "backward": {"rev-vdW-DF2_zero_point_change_to_the_top_eV": -0.02, "rev-vdW-DF2_prefactor_over_the_top_at_300_°C_per_s": "1.5e+13", "log10_rate_constant_per_s": {"rev-vdW-DF2": [-2.0, 0.7, 2.6], "r²SCAN+rVV10": [-4.1, -1.1, 1.1], "optB88-vdW": [-1.0, 1.5, 3.3], "RPBE": [-2.0, 0.6, 2.5], "range": [3.1, 2.6, 2.2], "range_without_RPBE": [3.1, 2.6, 2.2]}}, "from_the_gas": {"about": "Of an ideal gas that is trapped at every collision, and then either leaves or takes this step, on 15 sites a nm². It assumes a free way to where the path begins, which may be a ready hole in the layer, so the real chance may be orders of magnitude lower.", "collisions_per_site_and_s_at_10_Pa": [12000.0, 11000.0, 10000.0], "log10_chance_per_collision_if_the_way_in_is_free": {"rev-vdW-DF2": [-8.2, -7.3, -6.6], "r²SCAN+rVV10": [-5.9, -5.4, -5.0], "optB88-vdW": [-8.5, -7.5, -6.8], "RPBE": [-23.1, -19.6, -17.0], "range": [17.2, 14.2, 12.0], "range_without_RPBE": [2.6, 2.1, 1.8]}}}, "in_rev-vdW-DF2": {"apart": {"SiH3CH3*": "it lies clear of the slab", "SiH2CH3*": "Si to 1 Co and 2 Si", "H*": "H to 1 Co and 1 Si"}, "along_the_path": {"before": {"eV_against_the_top_on_the_structures_mesh": -0.62, "parting_Si5–H6_Å": 1.49, "bonded": "it lies clear of the slab"}, "top": {"eV_against_the_top_on_the_structures_mesh": 0.0, "parting_Si5–H6_Å": 1.57, "bonded": "no bond to the slab"}, "after": {"eV_against_the_top_on_the_structures_mesh": -0.56, "parting_Si5–H6_Å": 2.15, "bonded": "Si to 1 Co and 1 Si; H to 1 Co and 1 Si"}}, "at_the_top": {"bonds_to_the_slab_Å": "none, and the nearest contact is 1.87 Å", "own_bonds_Å": {"C1–H2": 1.1, "C1–H3": 1.1, "C1–H4": 1.1, "C1–Si5": 1.88, "Si5–H6": 1.57, "Si5–H7": 1.49, "Si5–H8": 1.51}, "bader_charge_e": -0.03, "bader_charges_e": {"C1": -0.74, "H2": 0.04, "H3": 0.0, "H4": 0.03, "Si5": 2.57, "H6": -0.6, "H7": -0.66, "H8": -0.66}, "work_function_eV": {"the_layer_alone": 3.42, "with_it": 3.02}, "wavenumbers_cm-1": "106i 62 92 104 131 152 302 503 580 677 759 807 840 883 912 1233 1391 1401 1557 2068 2165 2933 3015 3034", "to_the_nearest_spectators_Å": ["Si5–H(l) 2.92", "Si5–H(l) 3.14"], "structure_Å": "C1 0.00 0.00 3.12; H2 -0.74 -0.61 2.58; H3 -0.19 -0.07 4.20; H4 0.99 -0.42 2.91; Si5 -0.06 1.81 2.59; H6 -0.83 2.10 1.26; H7 1.29 2.42 2.52; H8 -0.89 2.57 3.59; H(l) -0.33 4.71 2.50; H(l) -2.93 0.59 2.20"}}, "notes": ["Some of the clean face's values are from a cell of another width.", "The two faces' tops are bound in unlike ways, so their difference includes a change of path.", "In RPBE the reactant lies above the free molecule at this structure, so barriers and rates from that state mean little there."], "run_times": ["a search for a fragment's layers with the learned potential PET-MAD (279 atoms): 5,493 s on 16 vCPUs (AMD EPYC).", "anneals by molecular dynamics, and relaxations with a learned potential, and not DFT (198 atoms): 154 s on one shared H100.", "relaxations with a learned potential, and not DFT (198 atoms): 2 s on one shared H100.", "rev-vdW-DF2 relaxation of a slab in our DFT code, 4 runs (198 atoms): 214 to 551 s each on 16 vCPUs (AMD EPYC).", "rev-vdW-DF2 single point on a slab in our DFT code, with a search for lower electronic states, 3 runs (198 atoms): 85 to 1,160 s each on 16 vCPUs (AMD EPYC).", "a search for a fragment's poses with the learned potential PET-MAD (152 atoms): 346 s on 16 vCPUs (Intel Xeon).", "a search for a step's saddles with the learned potential PET-MAD, 2 runs (152 to 206 atoms): 3,395 to 7,272 s each on 16 vCPUs (AMD EPYC, Intel Xeon).", "a search for a fragment's poses among spectators with the learned potential PET-MAD (206 atoms): 924 s on 16 vCPUs (Intel Xeon).", "rev-vdW-DF2 search for a saddle and its ends in our DFT code, with the learned potential PET-MAD choosing the steps (206 atoms): 1,118 s on 16 vCPUs (AMD EPYC).", "r²SCAN+rVV10 single point on a slab in our DFT code, with a search for lower electronic states (198 atoms): 479 s on 16 vCPUs (Intel Xeon).", "optB88-vdW single point on a slab in our DFT code, with a search for lower electronic states (198 atoms): 148 s on 16 vCPUs (AMD EPYC).", "RPBE single point on a slab in our DFT code, with a search for lower electronic states (198 atoms): 284 s on 16 vCPUs (Intel Xeon).", "rev-vdW-DF2 single point on a slab in our DFT code, with a search for lower electronic states (206 atoms): 446 s on 32 vCPUs (Intel Xeon).", "r²SCAN+rVV10 single point on a slab in our DFT code, with a search for lower electronic states (206 atoms): 274 s on 32 vCPUs (AMD EPYC).", "optB88-vdW single point on a slab in our DFT code, with a search for lower electronic states (206 atoms): 66 s on 32 vCPUs (AMD EPYC).", "RPBE single point on a slab in our DFT code, with a search for lower electronic states (206 atoms): 50 s on 32 vCPUs (AMD EPYC).", "rev-vdW-DF2 force constants of an adsorbate by finite differences in our DFT code, 2 runs (206 atoms): 2,333 to 2,358 s each on 16 vCPUs (Intel Xeon)."]}